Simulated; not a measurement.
{"formula": "Hf3In3Al2", "space_group": "P-62m", "property": "relaxed structure and formation energy", "method": {"name": "r²SCAN", "program": "dft", "known_error": "On alloys and other crystals with few anions or none in our tests, it missed measured formation enthalpies by 0.05 eV per atom and volumes by 1.5% on average. Its competing phases and elements may have used any of our builds. Put on one zero, their energies agreed within 0.13 meV per atom in nine of ten, but about one magnetic run in fifty ended in another state."}, "notes": ["A learned potential took the relaxation's first steps, and DFT finished it. No distortion of lower symmetry was looked for, except any that an order of spins or orbitals brings, so the crystal may be unstable against one.", "The values with spin–orbit coupling rest on a further run, with no atom moved. All the others leave it out.", "The hull is built from a list of measured and predicted phases of these elements, in the same method. Most of those were relaxed by a learned potential and then loosely by DFT, which in a few left the potential's cell as it was.", "In our tests the cohesive energies of 22 transition metals missed by 0.4 eV per atom on average, and a compound carries its elements' errors in proportion.", "The states at the Fermi level are averaged over about 0.1 eV.", "The formation energy is relative to hcp Hf, tetragonal In and fcc Al.", "Our list of phases has no other structure of this formula, so none was compared."], "structure": {"cell": {"a": 7.663, "c": 3.219}, "sites": [["Hf", "3f", 0.3991, 0, 0], ["In", "3g", 0.7587, 0, 0.5], ["Al", "2d", "1/3", "2/3", 0.5]], "relaxed_in": "r²SCAN", "before_relaxation": {"source": "a calculated one from the Alexandria database", "space_group": "P-62m", "cell": {"a": 7.737, "c": 3.212}, "sites": [["Hf", "3f", 0.3987, 0, 0], ["In", "3g", 0.7601, 0, 0.5], ["Al", "2d", "1/3", "2/3", 0.5]]}}, "values": {"formation_energy_eV_per_atom": -0.272, "energy_above_hull_meV_per_atom": 90, "cohesive_energy_eV_per_atom": 4.45, "band_gap_eV": 0.0, "states_at_fermi_level_per_eV_per_atom": 0.45, "unenhanced_sommerfeld_coefficient_mJ_per_K2_per_mol_of_atoms": 1.07, "density_g_per_cm3": 9.47, "volume_Å3_per_atom": 20.46, "magnetic_order": "none", "formation_energy_with_spin_orbit_eV_per_atom": -0.276, "band_gap_with_spin_orbit_eV": 0.0, "dimensions_of_bonding": 3, "is_polar": false, "nearest_neighbours_Å": {"Hf–Al": 2.84, "In–Al": 2.97}, "neighbours": {"Hf": "4 Al at 2.84 Å, 6 In (4 at 3.12 and 2 at 3.19 Å) and 2 Hf at 3.22 Å", "In": "2 Al at 2.97 Å, 6 Hf (4 at 3.12 and 2 at 3.19 Å) and 4 In (2 at 3.20 and 2 at 3.22 Å)", "Al": "6 Hf at 2.84 Å, 3 In at 2.97 Å and 2 Al at 3.22 Å"}, "lowest_mixture_of_other_formulas": [{"formula": "Hf2In5", "space_group": "P4/mbm", "share_of_atoms": 0.525, "formation_energy_eV_per_atom": -0.251, "structure_is_from": "the Materials Project"}, {"formula": "Hf6Al7", "space_group": "R-3m", "share_of_atoms": 0.422, "formation_energy_eV_per_atom": -0.489, "structure_is_from": "Alexandria"}, {"formula": "Hf4Al3", "space_group": "P6/mmm", "share_of_atoms": 0.052, "formation_energy_eV_per_atom": -0.446, "structure_is_from": "the Materials Project"}], "energy_above_that_mixture_meV_per_atom": 90}, "notes_on_the_results": {"notes": ["No lower state came from starting with parallel spins."]}, "run_times": {"relaxation_and_ground_state": ["The learned potential PET-MAD, first guess at the structure, which DFT may not use (8 atoms): 16 s on 4 vCPUs (AMD EPYC).", "r²SCAN single point, 5 runs (8 atoms): from 11 s (275 k-points, light settings) to 23 s (735 k-points) on 4 vCPUs (Intel Xeon), summing to 84 s.", "r²SCAN relaxation (8 atoms, 300 k-points, 4 steps): 24 s on 4 vCPUs (Intel Xeon).", "r²SCAN relaxation (8 atoms, 735 k-points, 5 steps): 8 s on 16 vCPUs (AMD EPYC).", "r²SCAN single point with band energies (8 atoms, 300 k-points, bands at 144 k-points): 73 s on 4 vCPUs (Intel Xeon).", "r²SCAN single point with density of states (8 atoms, 144 k-points, 1,152-point k-mesh for the density of states): 32 s on 4 vCPUs (Intel Xeon).", "r²SCAN+SOC single point with density of states (8 atoms, 144 k-points, 1,152-point k-mesh for the density of states): 18 s on 16 vCPUs (AMD EPYC).", "Together these used 22 vCPU-minutes."]}}